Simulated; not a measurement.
{"formula": "CaCoNiGe2", "space_group": "I-4m2", "property": "magnetic moments under pressure", "method": {"name": "r²SCAN, from cells of slightly less and more volume with the shape and atoms relaxed, at 0 K", "program": "dft", "known_error": "In our tests of r²SCAN on three strongly magnetic metals, the net moment's fall with pressure was within 12% of the measured one in two of them, but three times too small in YFe₂, and in 29 crystals whose d ln m/d ln V was 1 or more, another meta-GGA found no magnetic order in half, and typically differed by a factor of two in the rest."}, "notes": ["The remaining notes are on the crystal's structure and ground state.", "r²SCAN can give a metal moments that are too large, or that the real one lacks, and can choose the wrong order."], "values": {"log_moment_slope_with_log_volume": 1.41, "hydrostatic_bulk_modulus_GPa": 94.0}, "structure": {"cell": {"a": 4.019, "c": 10.122}, "sites": [["Ca", "2a", 0, 0, 0], ["Co", "2c", 0, 0.5, 0.25], ["Ni", "2d", 0, 0.5, 0.75], ["Ge", "4e", 0, 0, 0.3687]], "relaxed_in": "r²SCAN", "starting_structure": "a calculated one from the Open Quantum Materials Database"}, "ground_state": {"method": "r²SCAN", "program": "dft", "energy_above_hull_meV_per_atom": 0, "magnetic_order": "antiferromagnetic"}, "notes_on_the_results": {"notes": ["With 2% less and more volume (steps of 0.02 in ln V), and the shape and atoms relaxed, in the same magnetic order, the pressure changes by +1.98 and −1.78 GPa, which is a bulk modulus of 94.0 GPa. Each 1% of volume changes a by 0.34% and c by 0.33%.", "The integral of the spin density's size, which is 0.34 μB per atom, changes by −2.90% when squeezed and by +2.75% when stretched, so d ln m/d ln V is 1.41."]}, "run_times": {"this_property": ["r²SCAN relaxation in a fixed cell, 6 runs (10 atoms, 560 k-points, spin-polarised): from 26 s (2 steps) to 45 s (3 steps) on 16 vCPUs (AMD EPYC), summing to 3.3 min."]}}